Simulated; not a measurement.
{"formula": "MgMnHfSe4", "space_group": "Imma", "property": "lattice thermal conductivity", "of": {"temperature_K": 600}, "method": {"name": "the phonons' Boltzmann equation with three-phonon, four-phonon and isotope scattering but none by spins, and wave-like tunnelling between branches, on forces from r²SCAN", "program": "The DFT code, phono3py 4.13 and FourPhonon 1.3, with our own scripts for the force constants", "known_error": "In our tests near 300 K, some in PBEsol, crystals that were too anharmonic for this method or had imaginary modes came out at 0.3 to 4 times the measured value."}, "notes": ["The crystal is taken as perfectly ordered, and any mixing of its elements on one kind of site, as in a solid solution, would usually lower the conductivity, and greatly if their masses differ widely.", "The forces are those of the antiferromagnetic state that was calculated, at 0 K. Heat that the spins carry is left out, and so is their scattering of phonons. That scattering would lower the lattice's part, above all where the spins are disordered. In our test at 300 K, MnF₂, MnO and MnTe, and NiO and Fe₂O₃ with a U, came out at 0.7 to 1.4 times their measured conductivities, but Cr₂O₃ at 3.4 times.", "An element's sites are numbered in the order in which the structure lists them.", "Wavevectors q are in the reciprocal axes of the conventional cell.", "The values leave out spin–orbit coupling.", "The remaining notes are on the crystal's structure and ground state.", "r²SCAN can choose the wrong magnetic order, or give one to a crystal that really has none."], "caution": "Some of these results are doubtful; see the notes after them.", "structure": {"cell": {"a": 7.786, "b": 7.83, "c": 11.307}, "sites": [["Mg", "4e", 0, 0.25, 0.641], ["Mn", "4c", 0.25, 0.25, 0.25], ["Hf", "4a", 0, 0, 0], ["Se", "8h", 0, 0.0191, 0.2349], ["Se", "8i", 0.2378, 0.25, 0.0025]], "relaxed_in": "r²SCAN", "starting_structure": "a calculated one from the Alexandria database"}, "values": {"conductivity_W_per_m_K": null}, "ground_state": {"method": "r²SCAN", "program": "dft", "energy_above_hull_meV_per_atom": 58, "magnetic_order": "antiferromagnetic"}, "notes_on_the_results": {"notes": ["The conductivity isn't settled, since at 600 K the calculated widths of its phonons are on average 8.8% of their frequencies, and we trust this perturbation theory only up to 8%. The fitted force constants give no imaginary phonon.", "The solution itself came to 1.12 W/(m K), as a mean over directions. That and the figures below may be far off, and count as no values. In our tests, crystals that were too anharmonic mostly came out at 0.4 to 0.9 times their measured conductivities, but CuI at 4 times. The force constants were fitted to the forces in 50 randomly displaced supercells, with Born charges found by perturbation theory with PBEsol+U, on the crystal as relaxed in that, with a U of 3.9 eV on Mn.", "By direction, the solution came to 0.99 W/(m K) along a, 1.41 along b and 0.95 along c.", "The heat capacity is 1.66 MJ/(m³ K). In displacements as large as classical thermal motion's, the cubic forces are 29% of the harmonic ones. The strongest bonds set that figure, which says little of a loosely held atom. Over all the modes, most of which carry little heat, the phonons' widths are on average 8.8% of their frequencies. Four-phonon collisions make 18% of the scattering of those that carry the heat.", "Half of the heat is carried by phonons below 27 cm⁻¹, and nine tenths below 85, in a spectrum that reaches 312. Half is carried by free paths of over 24 nm, in modes that hold 0.43% of the heat capacity. Half is carried by phonons that are faster than 2.0 km/s, and half by those that live longer than 10 ps. These medians follow whichever modes still carry the heat, so more scattering can raise them.", "By frequency, in steps of 20 cm⁻¹ from zero, the shares of the heat are 27, 48, 8, 6, 3, 1, 1 and 1%, with 5% above 160. By branch, counted from the lowest at each wavevector, the first 6 carry 24, 37, 19, 1, 1 and 1%, and the other 36 together 17%.", "These are the 8 modes with the largest shares of the heat on this mesh of 490 wavevectors, each with its number of equivalent wavevectors, its frequency, speed and lifetime, and their joint share: branch 3 at q = (0, 1/7, 0), ×2, 27 cm⁻¹, 4.2 km/s, 23 ps, 4.5%; branch 2 at q = (1/7, 1/7, 1/5), ×8, 24 cm⁻¹, 2.2 km/s, 25 ps, 4.0%; branch 2 at q = (0, 1/7, 0), ×2, 14 cm⁻¹, 2.3 km/s, 66 ps, 3.7%; branch 3 at q = (1/7, 0, 0), ×2, 24 cm⁻¹, 3.7 km/s, 25 ps, 3.6%; branch 2 at q = (1/7, 1/7, 0), ×4, 20 cm⁻¹, 2.2 km/s, 32 ps, 3.0%; branch 1 at q = (0, 0, 1/5), ×2, 13 cm⁻¹, 2.1 km/s, 61 ps, 2.7%; branch 2 at q = (1/7, 0, 0), ×2, 14 cm⁻¹, 2.2 km/s, 49 ps, 2.5%; branch 2 at q = (0, 0, 1/5), ×2, 14 cm⁻¹, 2.3 km/s, 47 ps, 2.5%. The modes nearest Γ also stand for the longer waves that the mesh misses, so their shares, and those of the lowest frequencies, depend on the mesh. The four-phonon rates are sampled at random, so the lifetime and share of a mode that is scattered mostly that way can be far off.", "It would be 19% higher without four-phonon scattering, the same with one isotope of each element, and the same by relaxation times. Tunnelling between modes gives 24% of it, or 0.27 W/(m K), which is left out of the shares of the heat above. Our own correction for the longest sound waves, which phono3py's mesh samples poorly, gives 14% of the conductivity. In grains of 100 nm, whose walls scatter every phonon, it is 0.88 W/(m K), or 79% as much. That includes 0.27 W/(m K) of tunnelling, which was calculated again with the walls' scattering added to the modes' widths. Of the heat in those grains, tunnelling aside, half is carried below 34 cm⁻¹ and nine tenths below 122, and the lowest three branches carry 73%. With tunnelling, the conductivity within such a grain is 0.78 W/(m K) along a, 1.12 along b and 0.75 along c. Tunnelling isn't calculated again for the mean values without four-phonon scattering and with one isotope of each element, but is held at 0.27 W/(m K).", "By the fitted force constants, the lowest optical mode at Γ is 46 cm⁻¹, moving the atoms mostly along a, with 85% of its kinetic energy on Hf and 15% on Se (14% on Se2); and the lowest mode of the waves that double the cell, at q = (1/2, 0, 1/2), is 27 cm⁻¹, moving the atoms mostly along b, with 55% of its kinetic energy on Hf and 40% on Se (30% on Se2 and 10% on Se1). Under 40 cm⁻¹ the fit can be off by tens of cm⁻¹, and can hide a weak instability. A mode can be low because its atoms are heavy, so these shares needn't show which atom is held most loosely.", "At 600 K its phonons are strongly damped. Heat then also shifts their frequencies, which is left out, and can change the value by a third or more.", "A separate calculation of its harmonic spectrum, by frozen waves, found no imaginary mode at its own wavevectors.", "The remaining notes are on the crystal's structure and ground state.", "Without a U, the gap in r²SCAN of a compound with moments on an open d shell can be several times too narrow."]}, "run_times": {"this_property": ["Drawing of randomly displaced supercells: 2 s on 4 vCPUs (AMD EPYC).", "r²SCAN single point, 54 runs (spin-polarised): from 2.3 min (112 atoms, 2×2×2 k-mesh) to 9.6 min (140 atoms, 12 k-points) on 16 vCPUs, summing to 4.5 h.", "PBEsol+U single point, 2 runs (28 atoms, 18 k-points, spin-polarised): 39 to 48 s each on 4 vCPUs.", "PBEsol+U single point, 2 runs (28 atoms, spin-polarised): 26 s (72 k-points) and 27 s (64 k-points) on 16 vCPUs (AMD EPYC).", "PBEsol+U search for the lowest filling of the orbitals (28 atoms, 4 k-points, spin-polarised, light settings): 44 s on 4 vCPUs (Intel Xeon).", "PBEsol+U relaxation (28 atoms, 36 k-points, spin-polarised, 5 steps): 38 s on 16 vCPUs (AMD EPYC).", "PBEsol+U single point with band energies, 2 runs (28 atoms, 72 k-points, spin-polarised): 37 s (bands at 4 k-points) and 49 s (bands at 72 k-points) on 16 vCPUs.", "PBEsol+U DFPT permittivity and Born charges with their ground state (28 atoms, 72 k-points, further k-points of its own for the field's response, spin-polarised): 11 min on 16 vCPUs (AMD EPYC).", "phono3py and FourPhonon, phonon Boltzmann transport with three-phonon scattering and randomly sampled four-phonon processes, after a fit of force constants to given forces (14 atoms, 490 three-phonon q-points): 3.8 min on 16 vCPUs (AMD EPYC).", "Together these used 78 vCPU-hours."]}}